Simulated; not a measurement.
{"formula": "K2BaMo2O8", "space_group": "R-3m", "property": "spin–orbit splittings at the band edges", "method": {"name": "r²SCAN with spin–orbit coupling", "program": "dft", "known_error": "In our tests on 11 semiconductors with no atom heavier than tellurium, r²SCAN's split-off energies were typically 5% under the measured ones (in Carrier and Wei, arXiv:cond-mat/0403409), while its gaps are usually too narrow, and its spin splittings have had only one test against measurement (Sakano et al., arXiv:1205.3005)."}, "notes": ["The bands, and so the gap, were made self-consistent with spin–orbit coupling, with no atom moved.", "The crystal has an inversion, which with time reversal keeps every level twofold, so no band's spins are split.", "Coordinates of k are in the reciprocal axes of the conventional cell.", "The remaining notes are on the crystal's structure and ground state.", "In a wide-gap oxide of Ti, V, Nb, Ta, Mo or W, the gap in r²SCAN is typically 0 to 15% below the measured edge of absorption, by our tests."], "values": {"r²SCAN_gap_without_the_coupling_eV": 4.89, "r²SCAN_gap_with_the_coupling_eV": 4.89, "valence_top_at": "Γ", "conduction_bottom_at": "zone-boundary point k = (0.5, 0, 0.5)", "valence_spin_splitting_meV": 0, "valence_spin_splitting_coefficient_α_eV_Å": 0, "conduction_spin_splitting_meV": 0, "conduction_spin_splitting_coefficient_α_eV_Å": 0}, "structure": {"cell": {"a": 5.999, "c": 21.411}, "sites": [["K", "6c", 0, 0, 0.1963], ["Ba", "3a", 0, 0, 0], ["Mo", "6c", 0, 0, 0.4041], ["O", "6c", 0, 0, 0.3217], ["O", "18h", 0.1613, 0.8387, 0.5694]], "relaxed_in": "r²SCAN", "starting_structure": "a calculated one from the Materials Cloud three-dimensional crystals database, as copied in the data set Massive Atomic Diversity"}, "ground_state": {"method": "r²SCAN", "program": "dft", "energy_above_hull_meV_per_atom": 0, "magnetic_order": "none"}, "notes_on_the_results": {"notes": ["Without the coupling, neither edge is a threefold level that lies clear of the other bands, so no split-off energy is given."]}, "run_times": {"this_property": ["r²SCAN+SOC single point with band energies (13 atoms, 50 k-points, with a search for the band edges over many further k-points): 7 s on 16 vCPUs (AMD EPYC)."]}}